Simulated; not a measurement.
{"formula": "CeOBr", "space_group": "P4/nmm", "property": "Bader charges", "method": {"name": "r²SCAN+rVV10, with Bader's analysis of the density", "program": "our DFT code", "known_error": "In our tests on over 100 crystals, our DFT code's and VASP's mean charges of an element differed by 0.01 e in the median, and by about 0.3 e at most, in perchlorates, where our DFT code's match a calculation with all the electrons."}, "notes": ["A Bader charge is not an oxidation state: in a salt it's usually smaller, and in an alloy it also counts how the atoms share the space.", "Our own script averages the atoms' charges, and gives any maximum of the density on a bond between two like atoms of a non-metal or metalloid to those atoms.", "The remaining notes are on the crystal's structure and ground state.", "r²SCAN leaves the 4f electron of trivalent Ce at the Fermi level, which can make an insulator a metal. A partly filled 4f shell has several states in r²SCAN, and a calculation can end in one that is up to 0.1 eV per atom above the lowest.", "Beside the open 4f shell of trivalent Ce, Eu or Yb, the gap in r²SCAN+rVV10 usually opens at the 4f levels, and was 4 to 8 times too narrow in our tests on five oxides.", "r²SCAN+rVV10 can choose the wrong magnetic order, or give one to a crystal that really has none."], "caution": "The crystal's structure or ground state is in some doubt; see the notes after the results.", "values": {"mean_charges_e": {"Ce": 2.07, "O": -1.33, "Br": -0.74}, "mean_basin_volumes_Å3": {"Ce": 18.6, "O": 12.6, "Br": 30.8}}, "structure": {"origin_choice": 2, "cell": {"a": 4.093, "c": 7.401}, "sites": [["Ce", "2c", 0.25, 0.25, 0.16], ["O", "2a", 0.75, 0.25, 0], ["Br", "2c", 0.25, 0.25, 0.6392]], "relaxed_in": "r²SCAN+rVV10", "starting_structure": "a calculated one from the Materials Project"}, "ground_state": {"method": "r²SCAN+rVV10", "program": "our DFT code", "energy_above_hull_meV_per_atom": 0, "magnetic_order": "ferromagnetic", "kind_of_order_is_decided_in_this_method": false}, "notes_on_the_results": {"notes": ["The remaining notes are on the crystal's structure and ground state.", "The crystal's strongest bonds, judged by their lengths, formed layers before its relaxation, and now form a three-dimensional network.", "Learned potentials relaxed some other structures of this formula and put them higher, and DFT didn't calculate them, so one may still be lower.", "A distortion to a lower symmetry strains the crystal by up to 0.2% and shifts atoms by up to 0.02 Å, which is averaged out in the structure that is given."]}, "run_times": {"this_property": ["Our DFT code, r²SCAN+rVV10 single point with Bader charges (12 atoms, 160 k-points, spin-polarised): 64 s on 16 vCPUs (Intel Xeon)."]}}